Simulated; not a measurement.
{"formula": "Ga3Al2P3S3", "space_group": "Pmm2", "property": "point defect", "of": {"defect": "Mg on Al's site"}, "method": {"name": "HSE06 supercell at one k-point, with the atoms held where r²SCAN left them after a search in PBEsol, and corrected for its size", "program": "VASP 6.6.1, with our DFT code for the band gap and the permittivities, our DFT code for the step to the valence-band top, and pydefect 0.10.1 for the correction", "known_error": "Only two deep acceptors' levels were checked, which were 0.06 and 0.13 eV deeper than measured; it binds localised holes less deeply than our study in r²SCAN, by up to 2 eV in the widest gaps. Any check of this hybrid's levels against measurement, here or in the notes, used r²SCAN's step from the supercell's highest filled level to the valence-band top. None was repeated with the hybrid's own step, which is used here. That step is calculated in our DFT code, and is taken to be the same in VASP."}, "notes": ["Charges from +1 to −1 were calculated, in a supercell of 66 atoms whose images lie 10.8 Å apart. There, at one mean-value k-point, away from Γ, VASP relaxed ten defect structures with PBEsol, and then, with r²SCAN, the best at each charge that the defect held. A relaxation stops, often at its first step in the second functional, once it is predicted to gain under 4 meV more in the first or 8 meV in the second, and that gain is counted. One that runs out of steps may have up to 50 meV left. The size correction (after Kumagai and Oba) uses a static permittivity of 8.6 to 10.1 by axis.", "Only the nearest neighbours are listed, so longer bonds may be left out.", "The remaining notes are on the crystal's structure and ground state.", "The gap in r²SCAN is typically 20 to 30% too narrow, by our tests."], "caution": "Some of these results are doubtful; see the notes after them.", "values": {"host_band_gap_eV": 2.67, "stable_charges": [0, -1], "further_charges_may_be_stable": true, "transition_levels": [{"charges": "0/-1", "above_valence_band_eV": null, "below_conduction_band_eV": null}]}, "structure": {"cell": {"a": 3.784, "b": 11.364, "c": 5.423}, "sites": [["Ga", "1a", 0, 0, 0], ["Ga", "2h", 0.5, 0.1678, 0.492], ["Al", "2g", 0, 0.344, 0.9824], ["P", "1c", 0.5, 0, 0.7445], ["P", "2g", 0, 0.1737, 0.2393], ["S", "1b", 0, 0.5, 0.2175], ["S", "2h", 0.5, 0.3362, 0.7348]], "relaxed_in": "r²SCAN", "starting_structure": "a calculated one, made by putting other elements into a structure from the Materials Project or the Crystallography Open Database and relaxing it with the learned potential PET-OMat"}, "ground_state": {"method": "r²SCAN", "program": "our DFT code", "energy_above_hull_meV_per_atom": 37, "magnetic_order": "none"}, "notes_on_the_results": {"notes": ["VASP then ran HSE06 on three of the defect's structures and on the perfect cell, with the atoms held. Those are the states that were stable in r²SCAN or might become so, and the hybrid hasn't tested any other charge. The valence-band top is the perfect cell's highest level, moved by HSE06's own step from its k-point to the true top, and the gap of 2.7 eV is HSE06's by our DFT code. The step from the perfect cell's highest filled level to the valence-band top is 0.23 eV, by two HSE06 runs in our DFT code on r²SCAN's structures: the perfect supercell at its one k-point, and the crystal's own cell on a k-mesh. Having only one k-point shifts that level, usually downwards through the exact exchange, and counting the step from it cancels that error.", "As the Fermi level rises through the gap, the defect's charge goes from 0 to −1. (0/−1) isn't settled: at a charge of 0, the study in r²SCAN, with self-interaction taken out, traps its hole, and the hybrid binds it less than that study does, and by under 0.6 eV if at all, on a structure from that study. It isn't known whether the defect can turn positive.", "Counting from the valence-band top, the study from r²SCAN's energies, in the same gap, has (0/−1) at 0.89 eV. That study's energy at a charge of 0 isn't plain r²SCAN's, whose self-interaction tends to spread a carrier. The trapped hole's energy is taken from its orbital, as calculated in the same structure without that carrier.", "At a charge of −1, it has 3 S at 2.33 to 2.47 Å and 1 P at 2.53 Å, where Al had 3 S at 2.18 to 2.32 Å and 1 P at 2.39 Å.", "With self-interaction taken out, the study in r²SCAN traps a hole 0.89 eV from the valence-band top, at a charge of 0. Methods can differ by half an eV or more on such a carrier, even on one structure.", "These further numbers aren't settled. A state at a charge of 0 isn't counted, since a carrier is bound less than in r²SCAN with its self-interaction taken out. If it is counted, then by HSE06's own states, at 0 and −1, (0/−1) lies 0.54 eV above the valence-band top.", "No starting structure put a second hole into the first one's distortion, so a state with two may lie lower than any here, which would deepen its level or add one.", "HSE06 often makes so wide a gap too narrow, by a few tenths of an eV or, in the widest, by over 2 eV, so levels may lie further from one edge or both than is given, and one just inside the true gap may be missed."]}, "run_times": {"this_property": ["Our DFT code, r²SCAN single point (11 atoms, 40 k-points): 10 s on 4 vCPUs (Intel Xeon).", "Our DFT code, HSE06 single point with band energies (11 atoms, 36 k-points, bands at 4 k-points): 73 s on 16 vCPUs (Intel Xeon).", "Our DFT code, r²SCAN single point with band energies (11 atoms, 96 k-points, bands at 4 k-points): 18 s on 4 vCPUs (Intel Xeon).", "Our DFT code, r²SCAN DFPT Γ-point phonons, permittivity and Born charges with their ground state (11 atoms, 64 k-points, further k-points of its own for the field's response): 59 s on 16 vCPUs (Intel Xeon).", "pydefect, finite-size charge corrections, 19 runs: 2 to 5 s each on 4 vCPUs (AMD EPYC), summing to 58 s.", "Our DFT code, HSE06 single point of the perfect supercell for the step to the valence-band top (66 atoms, 1 k-point): 19 s on 16 vCPUs (Intel Xeon).", "Our DFT code, HSE06 single point with band edges for the step to the valence-band top (11 atoms, 105 k-points): 18 s on 16 vCPUs (Intel Xeon).", "Its runs, timed or not, include those on the perfect crystal, and the semilocal search for the defect's structures."]}}